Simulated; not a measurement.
{"formula": "La5AgTi2O7S5", "space_group": "Pnma", "property": "effective masses", "method": {"name": "r²SCAN without spin–orbit coupling or phonons, as the bare bands' conductivity masses, averaged over each edge's carriers at 300 K", "program": "The DFT code and BoltzTraP2 26.3.1"}, "notes": ["A carrier's mass is the harmonic mean over directions.", "The distance to the next band is the least at one k-point, among the states within 0.1 eV of the edge.", "A density-of-states mass gives the effective density of states at 300 K, and can lie under the conductivity mass where a band isn't parabolic.", "Values are capped at 50 mₑ. A heavier mass is only rough, and the interpolation's noise can make it far too light.", "Coordinates of k are in the reciprocal axes of the conventional cell.", "The remaining notes are on the crystal's structure and ground state.", "r²SCAN puts Cu's and Ag's filled d levels too high, so such a compound's gap is typically 0.8 to 1.5 eV too narrow, and can close."], "caution": "Some of these results are doubtful; see the notes after them.", "structure": {"cell": {"a": 19.598, "b": 3.969, "c": 18.456}, "sites": [["Ag", "4c", 0.137, 0.25, 0.1528], ["La", "4c", 0.0399, 0.25, 0.8039], ["La", "4c", 0.1822, 0.25, 0.4705], ["La", "4c", 0.309, 0.25, 0.2147], ["La", "4c", 0.3934, 0.25, 0.4978], ["La", "4c", 0.4884, 0.25, 0.1229], ["Ti", "4c", 0.1968, 0.25, 0.886], ["Ti", "4c", 0.3773, 0.25, 0.8314], ["O", "4c", 0.107, 0.25, 0.9229], ["O", "4c", 0.1192, 0.25, 0.3463], ["O", "4c", 0.1708, 0.25, 0.7921], ["O", "4c", 0.2946, 0.25, 0.8936], ["O", "4c", 0.3001, 0.25, 0.401], ["O", "4c", 0.4287, 0.25, 0.2463], ["O", "4c", 0.4691, 0.25, 0.8061], ["S", "4c", 0.0254, 0.25, 0.0894], ["S", "4c", 0.129, 0.25, 0.62], ["S", "4c", 0.2199, 0.25, 0.0415], ["S", "4c", 0.3167, 0.25, 0.7211], ["S", "4c", 0.432, 0.25, 0.9669]], "relaxed_in": "r²SCAN", "starting_structure": "a measured one from the Crystallography Open Database"}, "values": {"electron_mass_mₑ": 3.8, "electron_masses_by_direction_mₑ": {"along b": 1.3, "along a": "over 50", "along c": "over 50"}, "electron_density_of_states_mass_mₑ": 8.8, "effective_density_of_conduction_states_at_300_K_per_cm3": 6.5e+20, "conduction_bottom_at": "Γ", "distance_to_the_next_conduction_band_eV": 0.0, "hole_mass_mₑ": 2.0, "hole_masses_by_direction_mₑ": {"along b": 1.1, "along a": 3.3, "along c": 3.5}, "hole_density_of_states_mass_mₑ": 1.6, "effective_density_of_valence_states_at_300_K_per_cm3": 5e+19, "valence_top_at": "Γ", "distance_to_the_next_valence_band_eV": 0.0}, "ground_state": {"method": "r²SCAN", "program": "dft", "energy_above_hull_meV_per_atom": 0, "magnetic_order": "none"}, "notes_on_the_results": {"notes": ["Electrons, whose edge lies at Γ: 1.26 mₑ along b, 300 along a and 480 along c, with a harmonic mean of 3.76. Their density-of-states mass, with all bands and valleys, is 8.79 mₑ. Two bands meet at the edge, to within 5 meV.", "HSE06 puts the conduction bottom near k = (0.5, 0.14, 0), so the electrons' masses may differ from these."], "on_the_method": {"known_error": "We have no test on bands as narrow as its electrons', whose masses depend strongly on the functional, and whose real carriers often hop as small polarons, while in our tests the holes' masses of nine semiconductors were 13% off HSE06's."}}, "run_times": {"this_property": ["r²SCAN single point with band energies, 8 runs (80 atoms, 8 k-points): from 39 s (bands at 14 k-points) to 5.3 min (bands at 160 k-points) on 16 vCPUs (AMD EPYC), summing to 27 min.", "BoltzTraP2, band interpolation and Boltzmann transport (80 atoms, 30 bands, 211 irreducible k-points): 11 s on 4 vCPUs (AMD EPYC).", "Together these used 7.3 vCPU-hours."]}}